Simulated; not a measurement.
{"formula": "Cu2Ge", "space_group": "P-62m", "property": "Bader charges", "method": {"name": "r²SCAN, with Bader's analysis of the density", "program": "our DFT code", "known_error": "In our tests on over 100 crystals, our DFT code's and VASP's mean charges of an element differed by 0.01 e in the median, and by about 0.3 e at most, in perchlorates, where our DFT code's match a calculation with all the electrons."}, "notes": ["Sites are numbered by element in the order of the structure's list, and are given only where an element's atoms differ by 0.05 e or more.", "A Bader charge is not an oxidation state: in a salt it's usually smaller, and in an alloy it also counts how the atoms share the space.", "Our own script averages the atoms' charges, and gives any maximum of the density on a bond between two like atoms of a non-metal or metalloid to those atoms.", "Electrons between the atoms, as in an electride, count as an atom's unless the density has a maximum there."], "caution": "The crystal's structure or ground state is in some doubt; see the notes after the results.", "values": {"mean_charges_e": {"Cu": 0.1, "Ge": -0.19}, "charges_of_unlike_sites_e": {"Cu1": 0.13, "Cu2": 0.06}, "mean_basin_volumes_Å3": {"Cu": 12.0, "Ge": 15.4}}, "structure": {"cell": {"a": 7.015, "c": 2.775}, "sites": [["Cu", "3f", 0.3649, 0, 0], ["Cu", "3g", 0.6978, 0, 0.5], ["Ge", "1a", 0, 0, 0], ["Ge", "2d", "1/3", "2/3", 0.5]], "relaxed_in": "r²SCAN", "starting_structure": "a calculated one from the Alexandria database"}, "ground_state": {"method": "r²SCAN", "program": "our DFT code", "energy_above_hull_meV_per_atom": 120, "magnetic_order": "none"}, "notes_on_the_results": {"notes": ["The remaining notes are on the crystal's structure and ground state.", "Another structure of this formula, one from Alexandria in space group P4/nmm, lies 39 meV per atom below the crystal."]}, "run_times": {"this_property": ["Our DFT code, r²SCAN single point with Bader charges (9 atoms, 882 k-points): 39 s on 4 vCPUs (AMD EPYC)."]}}